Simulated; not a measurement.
{"formula": "YAcFe2O6", "space_group": "Cm", "property": "magnetic ground state among collinear orders", "method": {"name": "r²SCAN+U (U = 2.5 eV on Fe)", "program": "dft", "known_error": "On oxides and halides with a U in our tests, it told rightly whether a magnet has a net moment or is an antiferromagnet in 158 of 184, missed measured ordered moments by 0.3 μB on average, and gave an order to 10 of 11 that really have none."}, "notes": ["The moments are spins alone, and a site's is that within a sphere whose radius is about 0.4 of its atom's shortest bond.", "The values with spin–orbit coupling rest on a further run, with no atom moved and the spins started along c. All the others leave it out.", "In our tests on oxides, the gap in r²SCAN with a U missed measured ones by 0.5 eV on average, and was about as often too wide as too narrow."], "caution": "Some of these results are doubtful; see the notes after them.", "structure": {"cell": {"a": 7.857, "b": 7.821, "c": 5.554, "beta": 134.84}, "sites": [["Y", "2a", 0, 0, 0], ["Fe", "4b", 0.0216, 0.2504, 0.5449], ["Ac", "2a", 0.5194, 0, 0.0468], ["O", "2a", 0.0212, 0, 0.4319], ["O", "2a", 0.5653, 0, 0.6561], ["O", "4b", 0.2553, 0.1932, 0.0528], ["O", "4b", 0.2876, 0.2935, 0.5758]], "relaxed_in": "r²SCAN+U (U = 2.5 eV on Fe)", "starting_structure": "a calculated one from the Alexandria database"}, "values": {"magnetic_order": "antiferromagnetic", "kind_of_order_is_decided_in_this_method": true, "net_moment_μB_per_formula_unit": 0.0, "site_moments_μB": {"Fe": [3.91, -3.91]}, "with_spin_orbit": {"sizes_of_spin_moments_μB": {"Fe": 3.91}}, "without_it_on_the_same_k_points": {"sizes_of_spin_moments_μB": {"Fe": 3.91}}, "list_of_orders": [{"order": "the ground state's order (spins opposed in all of the Fe–Fe pairs at 3.91 Å, all at 3.94 Å and all at 3.95 Å)", "energy_meV_per_magnetic_atom": -233}, {"order": "spins opposed in none of the Fe–Fe pairs at 3.91 Å, 2/3 at 3.94 Å and all at 3.95 Å", "energy_meV_per_magnetic_atom": -170}, {"order": "spins opposed in all of the Fe–Fe pairs at 3.91 Å, all at 3.94 Å and none at 3.95 Å", "energy_meV_per_magnetic_atom": -165}, {"order": "spins opposed in all of the Fe–Fe pairs at 3.91 Å, 1/3 at 3.94 Å and all at 3.95 Å", "energy_meV_per_magnetic_atom": -156}, {"order": "parallel spins", "energy_meV_per_magnetic_atom": 0}]}, "ground_state": {"method": "r²SCAN+U", "program": "dft", "energy_above_hull_meV_per_atom": 47}, "notes_on_the_results": {"notes": ["By their coarse meshes of k-points, the list's energies can be several meV off.", "Spins are opposed in all of the Fe–Fe pairs at 3.93 Å and in none at 5.55 Å. The spins form alternating (110) layers, 2.3 Å apart. The pairs that O bridges at over 140° are Fe–O–Fe at 3.93 Å (145 to 159°), all opposed.", "This is the lowest state found from ten collinear starts. The list's distances and energies, per Fe, are from rougher runs with fewer k-points, on the structure relaxed from parallel spins. With the two compared states relaxed and with the full k-points, this state lies 239 meV per Fe below parallel spins. The list leaves out further states, from −133 up."]}}